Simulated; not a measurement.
{"formula": "RbBaRhH6", "space_group": "F-43m", "property": "band gap", "method": {"name": "HSE06, without phonons or spin–orbit coupling, but for the values that name the coupling", "program": "dft", "known_error": "In our tests on 13 compounds of Ru, Rh or Os without moments, to which it gave under 2.3 eV, HSE06's gap was always wider than the measured one, by 0.35 eV on average."}, "notes": ["If this gap lies between the filled and the empty d levels of Rh, excitations within that shell can absorb light far below it.", "The change that spin–orbit coupling makes to the gap is from HSE06 made self-consistent with it."], "structure": {"cell": {"a": 8.155}, "sites": [["Rb", "4a", 0, 0, 0], ["Ba", "4b", 0.5, 0.5, 0.5], ["Rh", "4c", 0.25, 0.25, 0.25], ["H", "24g", 0.0457, 0.25, 0.25]], "relaxed_in": "r²SCAN", "starting_structure": "a calculated one, made by putting other elements into a structure from the Materials Project or the Crystallography Open Database and relaxing it with the learned potential PET-OMat"}, "values": {"band_gap_eV": 4.24, "gap_type": "direct", "valence_top_at": "X", "conduction_bottom_at": "X", "least_direct_gap_eV": 4.24, "band_gap_with_spin_orbit_eV": 4.23, "gap_type_with_spin_orbit": "indirect, but nearly direct", "valence_top_with_spin_orbit_at": "Γ", "least_direct_gap_with_spin_orbit_eV": 4.24}, "ground_state": {"method": "r²SCAN", "program": "dft", "energy_above_hull_meV_per_atom": 0, "band_gap_eV": 3.16, "magnetic_order": "none"}, "run_times": {"this_property": ["HSE06 single point (9 atoms, 4×4×4 k-mesh): 6 s on 16 vCPUs (AMD EPYC).", "r²SCAN+SOC single point with band energies (9 atoms, 4×4×4 k-mesh, with a search for the band edges over many further k-points): 5 s on 16 vCPUs (AMD EPYC).", "HSE06+SOC single point (9 atoms, 4×4×4 k-mesh): 22 s on 16 vCPUs (AMD EPYC).", "Together these used 8.8 vCPU-minutes."]}}